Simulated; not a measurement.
{"formula": "Y6Mg23Au", "space_group": "Fm-3m", "property": "Mössbauer parameters", "of": {"nucleus": "197Au"}, "method": {"name": "r²SCAN", "program": "dft", "known_error": "In our tests on ten salts, and no alloy, its splittings missed the measured ones by 0.4 mm/s on average, and by as much where they were small."}, "notes": ["The parameters are for atoms at rest. They are calculated with harder PAW data than usual. Velocities are for the γ ray of 77.3 keV.", "The line was fitted to shifts from −1.47 to +2.45 mm/s, so one outside that range may be further off.", "The values leave out spin–orbit coupling."], "structure": {"cell": {"a": 14.333}, "sites": [["Y", "24e", 0.2989, 0, 0], ["Mg", "4a", 0, 0, 0], ["Mg", "24d", 0, 0.25, 0.25], ["Mg", "32f", 0.1211, 0.1211, 0.1211], ["Mg", "32f", 0.3307, 0.3307, 0.3307], ["Au", "4b", 0.5, 0.5, 0.5]], "relaxed_in": "r²SCAN", "starting_structure": "a guess, made by putting other elements into another crystal's structure, and relaxing or resizing it with learned potentials"}, "values": {"sites": {"Au": {"isomer_shift_mm_per_s": null, "quadrupole_splitting_mm_per_s": 0}}}, "ground_state": {"method": "r²SCAN", "program": "dft", "energy_above_hull_meV_per_atom": 9, "magnetic_order": "none"}, "notes_on_the_results": {"notes": ["At Au the isomer shift comes out as +8.49 mm/s.", "By Löwdin's projections, Au's d orbitals hold 9.51 electrons. These counts move charge from anions to cations, so they compare only between sites with like neighbours, and to about 0.03 electron.", "The isomer shift is against a source in Pt, from the density at the nucleus by a straight line that is fitted to the measured shifts of 12 sites. It misses those by nearly a fifth of their range, so the shift isn't given as a value."]}, "run_times": {"this_property": ["r²SCAN single point with electric field gradients (30 atoms, 5×5×5 k-mesh, 800 eV cutoff): 37 s on 16 vCPUs (Intel Xeon).", "r²SCAN single point with electric field gradients (30 atoms, 4×4×4 k-mesh, 800 eV cutoff): 2.2 min on 4 vCPUs (Intel Xeon).", "r²SCAN single point (30 atoms, 5×5×5 k-mesh): 16 s on 16 vCPUs (Intel Xeon).", "Together these used 23 vCPU-minutes."]}}